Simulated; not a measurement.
{"formula": "C9H21Bi", "space_group": "Pc", "property": "band gap under pressure", "method": {"name": "r²SCAN+rVV10, from cells of slightly less and more volume with the shape and atoms relaxed, at 0 K", "program": "dft", "known_error": "In our tests of r²SCAN on nine mostly stiff crystals without moments, the gap's dE/d ln V was on average 1.0 eV from the measured one and its dE/dP 7 meV per GPa, though a soft crystal's error per GPa can be many times that."}, "notes": ["Its molecules, chains or layers are only weakly bound to one another, so the modulus, and any slope per GPa, is rough.", "The slopes leave out spin–orbit coupling, which can change them.", "The remaining notes are on the crystal's structure and ground state.", "Without spin–orbit coupling, the gap in r²SCAN+rVV10 of a compound of Pb, Bi or Po can be far wider than the real one, as it is in PbTe and Bi₂Te₃.", "With spin–orbit coupling a gap in r²SCAN+rVV10 is usually too narrow, so it needn't be nearer the real one than the gap without."], "caution": "Some of these results are doubtful; see the notes after them.", "structure": {"cell": {"a": 7.551, "b": 9.792, "c": 8.753, "beta": 124.12}, "sites": [["C", "2a", 0, 0.0102, 0], ["C", "2a", 0.0067, 0.2135, 0.6417], ["C", "2a", 0.1377, 0.0919, 0.6524], ["C", "2a", 0.1968, 0.4235, 0.4152], ["C", "2a", 0.2449, 0.2799, 0.3831], ["C", "2a", 0.3709, 0.2826, 0.2956], ["C", "2a", 0.5467, 0.3205, 0.8531], ["C", "2a", 0.5899, 0.2674, 0.034], ["C", "2a", 0.7428, 0.3872, 0.8775], ["Bi", "2a", 0.429, 0.1452, 0.6436], ["H", "2a", 0.1062, 0.4258, 0.4778], ["H", "2a", 0.0882, 0.1014, 0.0078], ["H", "2a", 0.1016, 0.2893, 0.7493], ["H", "2a", 0.0953, 0.2235, 0.294], ["H", "2a", 0.1028, 0.4787, 0.2836], ["H", "2a", 0.2119, 0.042, 0.7871], ["H", "2a", 0.2804, 0.3342, 0.1611], ["H", "2a", 0.3439, 0.4818, 0.5043], ["H", "2a", 0.4121, 0.1804, 0.2744], ["H", "2a", 0.4139, 0.393, 0.7909], ["H", "2a", 0.4473, 0.2235, 0.0176], ["H", "2a", 0.5212, 0.3388, 0.3818], ["H", "2a", 0.6468, 0.3494, 0.137], ["H", "2a", 0.7145, 0.4228, 0.7471], ["H", "2a", 0.7135, 0.1883, 0.094], ["H", "2a", 0.7935, 0.4761, 0.9697], ["H", "2a", 0.8785, 0.3167, 0.9394], ["H", "2a", 0.865, 0.0434, 0.0057], ["H", "2a", 0.9296, 0.2643, 0.5077], ["H", "2a", 0.8778, 0.1799, 0.6562], ["H", "2a", 0.9302, 0.0352, 0.3633]], "relaxed_in": "r²SCAN+rVV10", "starting_structure": "a measured one from the Crystallography Open Database"}, "values": {"gap_slope_with_pressure_meV_per_GPa": -85.4, "gap_slope_with_log_volume_eV": 0.79, "least_direct_gap_slope_with_log_volume_eV": 0.84, "hydrostatic_bulk_modulus_GPa": 9.2}, "ground_state": {"method": "r²SCAN+rVV10", "program": "dft", "energy_above_hull_meV_per_atom": 105, "band_gap_eV": 4.04, "band_gap_with_spin_orbit_eV": 3.77, "magnetic_order": "none"}, "notes_on_the_results": {"notes": ["With 2% less and more volume (steps of 0.02 in ln V), and the shape and atoms relaxed, the pressure changes by +0.20 and −0.17 GPa, which is a bulk modulus of 9.2 GPa. Each 1% of volume changes a by 0.31%, b by 0.35% and c by 0.30%, and the angles too.", "The r²SCAN+rVV10 gap changes by −16 meV when squeezed and by +15 meV when stretched, so dE/d ln V is 0.79 eV and dE/dP is −85.4 meV per GPa.", "The least direct gap changes by −17 meV when squeezed and by +16 meV when stretched, so its dE/d ln V is 0.84 eV and its dE/dP is −90.6 meV per GPa.", "A slope of under 1 eV in the volume is within the method's error, so even its sign is unsure.", "The remaining notes are on the crystal's structure and ground state.", "Its volume ends 6% smaller than in the measured structure from which it began. The calculation leaves out thermal and zero-point expansion."]}, "run_times": {"this_property": ["r²SCAN+rVV10 relaxation in a fixed cell, 9 runs (62 atoms, 72 k-points): from 39 s (2 steps) to 2.2 min (6 steps) on 16 vCPUs, summing to 10 min.", "r²SCAN+rVV10 single point with band energies, 3 runs (62 atoms, 20 k-points, bands at 74 k-points): 48 to 70 s each on 16 vCPUs (Intel Xeon), summing to 3.0 min.", "Together these used 3.5 vCPU-hours."]}}